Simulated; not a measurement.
{"series": "The resistivity of Co in place of an atom in conductors for wiring (those whose own defects typically add over 60 µΩ·cm per at.%)", "what_changes": "the conductor, and the site in a compound", "about": "These values are gathered from the members' own records, and the series may have further members that aren't given here. A pair of members is compared in the methods that have both. The methods disagree on it if two put it in opposite orders, each by more than any stated margin, and it's otherwise too close to tell if one is within that margin. Signs are counted likewise. A percentage is null where the mean size is within the margin. Agreement between methods doesn't show that they're right.", "quantities": [{"quantity": "the added resistivity in the dilute limit, in µΩ·cm per at.%, as a mean over directions", "methods_and_checks": ["The cold residual resistivity of a lone relaxed defect, by plane-wave PAW DFT, with no spin–orbit coupling. This method passed its lab check on elemental metals. The main method differed from the measured residual resistivities of 67 solutes and vacancies, in 12 elemental metals, by 30% on average, where our limit for passing is 35%. The 6 vacancies were off by a factor of 1.6 on average (5 too high), and the 12 solutes in cobalt by a factor of 1.6 on average (11 too low). The worst was a magnetic solute, too low by a factor of 4.9 in r²SCAN, but within a quarter in three other functionals. The main method differed from 6 less certain values, among them Ru's only two, by a factor of 2.3 on average. We found no measurement for Rh, Ir or a compound."], "members": [{"note": "Its final runs have a smearing of 0.03 eV, in place of our usual 0.1, unless this note says otherwise. Defects add very much in this crystal, as they do in semimetals. The value is only the slope at vanishing concentration, with the pure, cold crystal's Fermi level. A whole at.% would shift and blur the bands, and may add far less, as it may at room temperature. It has a moment only in r²SCAN and RPBE, and r²SCAN tends to overstate metals' moments. In r²SCAN the program warns that the defect's disturbance fills the supercell.", "PBEsol": 104.0, "RPBE": 96.0}, {"PBEsol": 74.1, "RPBE": 66.2}, {"note": "Its final runs have a smearing of 0.03 eV, in place of our usual 0.1, unless this note says otherwise. Defects add very much in this crystal, as they do in semimetals. The value is only the slope at vanishing concentration, with the pure, cold crystal's Fermi level. A whole at.% would shift and blur the bands, and may add far less, as it may at room temperature. The small cell's value is 56% lower, so the large one's may not have converged.", "PBEsol": 236.0, "RPBE": 218.0}, {"note": "Its final runs have a smearing of 0.03 eV, in place of our usual 0.1, unless this note says otherwise. Defects add very much in this crystal, as they do in semimetals. The value is only the slope at vanishing concentration, with the pure, cold crystal's Fermi level. A whole at.% would shift and blur the bands, and may add far less, as it may at room temperature. The small cell's value is 18% higher, so the large one's may not have converged. The functionals differ widely here. A magnetic defect's scattering depends on how near each puts its spin-split levels to the Fermi level, so the first one's value is no surer than the others'.", "PBEsol": 169.0, "RPBE": 118.0}, {"note": "Its final runs have a smearing of 0.03 eV, in place of our usual 0.1, unless this note says otherwise. Defects add very much in this crystal, as they do in semimetals. The value is only the slope at vanishing concentration, with the pure, cold crystal's Fermi level. A whole at.% would shift and blur the bands, and may add far less, as it may at room temperature.", "PBEsol": 134.0, "RPBE": 133.0, "LAK": 155.0}, {"note": "Its final runs have a smearing of 0.03 eV, in place of our usual 0.1, unless this note says otherwise. Defects add very much in this crystal, as they do in semimetals. The value is only the slope at vanishing concentration, with the pure, cold crystal's Fermi level. A whole at.% would shift and blur the bands, and may add far less, as it may at room temperature. It has a moment only in r²SCAN, and r²SCAN tends to overstate metals' moments.", "PBEsol": 3.0, "RPBE": 2.86}, {"note": "Its final runs have a smearing of 0.03 eV, in place of our usual 0.1, unless this note says otherwise. Defects add very much in this crystal, as they do in semimetals. The value is only the slope at vanishing concentration, with the pure, cold crystal's Fermi level. A whole at.% would shift and blur the bands, and may add far less, as it may at room temperature.", "PBEsol": 161.0, "RPBE": 157.0}, {"note": "Defects add very much in this crystal, as they do in semimetals. The value is only the slope at vanishing concentration, with the pure, cold crystal's Fermi level. A whole at.% would shift and blur the bands, and may add far less, as it may at room temperature. It has a moment only in r²SCAN, and r²SCAN tends to overstate metals' moments.", "PBEsol": 140.0, "RPBE": 146.0}, {"note": "Defects add very much in this crystal, as they do in semimetals. The value is only the slope at vanishing concentration, with the pure, cold crystal's Fermi level. A whole at.% would shift and blur the bands, and may add far less, as it may at room temperature. It has a moment only in r²SCAN, and r²SCAN tends to overstate metals' moments.", "PBEsol": 188.0, "RPBE": 200.0}, {"note": "Defects add very much in this crystal, as they do in semimetals. The value is only the slope at vanishing concentration, with the pure, cold crystal's Fermi level. A whole at.% would shift and blur the bands, and may add far less, as it may at room temperature. It has a moment only in r²SCAN and RPBE, and r²SCAN tends to overstate metals' moments.", "PBEsol": 66.5, "RPBE": 65.3}, {"note": "Defects add very much in this crystal, as they do in semimetals. The value is only the slope at vanishing concentration, with the pure, cold crystal's Fermi level. A whole at.% would shift and blur the bands, and may add far less, as it may at room temperature.", "PBEsol": 66.5, "RPBE": 69.3, "LAK": 73.4}, {"PBEsol": 206.0, "RPBE": 141.0}, {"note": "Its final runs have a smearing of 0.03 eV, in place of our usual 0.1, unless this note says otherwise. Defects add very much in this crystal, as they do in semimetals. The value is only the slope at vanishing concentration, with the pure, cold crystal's Fermi level. A whole at.% would shift and blur the bands, and may add far less, as it may at room temperature. It has a moment only in r²SCAN, and r²SCAN tends to overstate metals' moments.", "PBEsol": 91.6, "RPBE": 89.9}]}]}